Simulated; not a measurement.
{"formula": "Bi2FeHfO6", "space_group": "P2_1/c", "property": "band gap", "method": {"name": "HSE06, without phonons or spin–orbit coupling, but for the values that name the coupling", "program": "dft", "known_error": "In our tests on 44 magnetic insulators of 3d metals, HSE06 missed the measured gap, mostly an edge of absorption, by 0.7 eV on average, and was usually too wide."}, "notes": ["Whether the gap is direct is judged in the zone of the magnetic cell, which is twice as large as the crystal's primitive cell and folds its bands.", "Excitations within a partly filled d shell can absorb light far below this gap.", "That is with the moments along c, and is only an estimate, since a magnet's band edges may be other states in the two methods.", "The remaining notes are on the crystal's structure and ground state.", "r²SCAN+U can choose the wrong magnetic order, or give one to a crystal that really has none."], "caution": "The crystal's structure or ground state is in some doubt; see the notes after the results.", "values": {"band_gap_eV": 2.95, "gap_type": "direct", "least_direct_gap_eV": 2.95, "band_gap_with_spin_orbit_eV": 2.31, "sizes_of_the_largest_moments_within_atomic_spheres_μB": {"Fe": 3.47}}, "structure": {"cell": {"a": 5.578, "b": 6.016, "c": 9.561, "beta": 124.68}, "sites": [["Bi", "4e", 0.2399, 0.043, 0.7521], ["Fe", "2a", 0, 0, 0], ["Hf", "2d", 0.5, 0, 0.5], ["O", "4e", 0.1319, 0.1743, 0.4467], ["O", "4e", 0.2778, 0.6982, 0.444], ["O", "4e", 0.3688, 0.0368, 0.2474]], "relaxed_in": "r²SCAN+U (U = 2.5 eV on Fe)", "starting_structure": "a calculated one from the Alexandria database"}, "ground_state": {"method": "r²SCAN+U", "program": "dft", "energy_above_hull_meV_per_atom": 71, "band_gap_eV": 2.59, "band_gap_with_spin_orbit_eV": 1.95, "magnetic_order": "antiferromagnetic"}, "notes_on_the_results": {"notes": ["The gap with spin–orbit coupling is HSE06's, less the 0.64 eV that the coupling takes from the gap in r²SCAN+U on this structure.", "The remaining notes are on the crystal's structure and ground state.", "The ground state's band edges weren't searched for again with spin–orbit coupling, so its gap with that may be too wide."]}, "run_times": {"this_property": ["HSE06 single point with band energies, 2 runs (40 atoms, 16 k-points, bands at 3 k-points, spin-polarised): 2.3 to 2.8 min each on 32 vCPUs (AMD EPYC).", "PBEsol+U single point, 2 runs (40 atoms, 9 k-points, spin-polarised): 25 to 34 s each on 4 vCPUs (AMD EPYC).", "PBEsol+U search for the lowest filling of the orbitals (40 atoms, 9 k-points, spin-polarised, light settings): 1.8 min on 4 vCPUs (AMD EPYC).", "Together these used 2.9 vCPU-hours."]}}